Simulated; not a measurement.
{"subject": "A step of wet etching: the Si–Si bond of SiH₂(OH)–Si(OH)₃, attacked in water by F⁻, with 3 further water molecules", "context": "The cluster is a free molecule that stands for one site of silicon, with no lattice to hold it. The etchant is met in ammonium fluoride and buffered HF. Clusters and etchants are crossed systematically, so this needn't be a workable etch, and one step's rate isn't a film's etch rate.", "cluster_smiles": "O[SiH2:1][Si:2](O)(O)O", "etchant_smiles": "[F-:3]", "numbered_atoms": "1 is the centre, 2 leaves it, and 3 or an atom like it attacks. Protons on N, O, S and halogens are free to move, so the names are of the starting forms.", "total_charge": -1, "method": {"search": "A learned potential (OrbMol-v2), with a correction for the solvent that we fitted to DFT, searched at random for the complexes, intermediates and saddles, with protons passing directly or by way of the other molecules. It kept only paths on which the named etchant breaks the named bond, though a water may bind the centre too, and which leave the cluster's other bonds whole. So an attack by another of the molecules, on another bond or on a capping group may be faster. Most of that search ran on a quicker network that we taught to copy the potential, which then refined the lowest. All structures are closed shells, so no path by way of radicals, or of the solid's own electrons and holes, was searched.", "structures_and_vibrations": "B3LYP-D4 in PySCF, in a C-PCM continuum of water with SMD's radii (but at least 2 Å for metals), then converged the lowest candidates, followed each saddle downhill to both its ends by relaxations in short steps, and gave the vibrations, by differences of its forces. Its basis is def2-SVP on H to F, and def2-TZVP on heavier atoms without the main groups' f functions, with diffuse functions on N, chalcogens and halogens. Every structure, vibration and energy here is from DFT or beyond. ", "energies": "Final energies are single points by PySCF, in the def2-TZVPD basis with density fitting, in SMD's continuum of water at 25 °C, with SMD18's radii for Br and I and at least 2 Å for each metal. Elements past Kr have def2's scalar-relativistic core potentials, and there is no other relativity, no spin–orbit coupling and no counterpoise correction. The second continuum is C-PCM, with 1.2 times the van der Waals radii (1.32 Å for H, and at least 2.4 Å for metals) and no surface tensions. The values in a vacuum are on the same structures. There most ions with two or more negative charges don't bind their last electrons, which only the basis holds in. CCSD(T) is a composite estimate of its basis limit in a vacuum, with ωB97M-V's solvation energy added: Hartree–Fock in quadruple zeta, MP2's correlation extrapolated from triple and quadruple zeta (both by PySCF), and Psi4's DLPNO-CCSD(T) less its local MP2 in triple zeta, with its normal cut-offs, but for a tight one on pairs and looser ones on triples. The bases are jun-cc-pV(n+d)Z for H, B to F and Al to Cl, cc-pwCVnZ for the d block, and aug-cc-pwCVnZ less its highest diffuse shell for the heavier p block, with core potentials from Cu on. The d block's outer cores and the heavier p block's d shells are correlated, and other cores are frozen. On 14 small reactions of ours, the local approximation was 0.014 eV (0.6% of their mean size) from canonical CCSD(T) on average, and at most 0.04 eV (3%), and bound every complex a little too weakly.", "charges_and_bond_orders": "Charges, Wiberg's bond orders (both in intrinsic atomic orbitals) and frontier levels are ωB97M-V's in SMD. Atoms are numbered by their lines in that point's own structure, and angles are in degrees.", "free_energies": "A free energy adds to each method's energy the zero-point and thermal terms of a rigid rotor and harmonic oscillator, with Grimme's free-rotor entropy for soft modes, at 1 mol/L. Each state is the lowest arrangement that was found for it, with no symmetry number or entropy of conformers, so values are for one bond. Changes of conformer and of hydrogen bonds, the moves of protons away from an intermediate's centre or within the reactants' and products' complexes, and a metal's uptake of water are all taken to be fast.", "barriers_and_rates": "The barrier is the largest rise in free energy along the path, from the separate reactants, their complex, or any intermediate that is reached before that rise's top. B3LYP-D4, with estimated thermal terms, judges which minima off the path are so reached. But where such a minimum seemed deep enough to raise the barrier, and its way in lay within about 30 kJ/mol of that top, ωB97M-V at 25 °C settles it for all methods. Every method's barrier is along the path that is lowest by ωB97M-V, which needn't be its own lowest. Rates are Eyring's, with no tunnelling or recrossing. The continuum is that of pure water at 25 °C at every temperature, which is a rough stand-in for a hot or concentrated bath, and its own entropy is counted in the energy. Bringing molecules together costs a gas's entropy here, so a barrier from the separate reactants probably grows too fast with temperature, by roughly 15 kJ/mol in 100 K, and these rates give no reliable activation energy."}, "known_errors": "These calculations missed their check against measurements, in every method. On 31 measured rates of molecules in water, ωB97M-V's barriers are 13 kJ/mol (17%) off on average, which is over a hundredfold in rate. It orders 49 of 53 clearly different pairs of molecules' rates rightly, but its differences are about as far off as the measured ones are large. Against 19 etch rates of Si, Ge and their compounds, each taken as one site's barrier, it's 27 kJ/mol (30%) off, and orders only 16 of 21 clear pairs rightly, so it doesn't predict selectivities. Its 22 activation energies are 30 kJ/mol (51%) too low on average. No molecule tested an oxidation, fluoride's attack on Si, or any bond of Si or Ge but Si–O, and nothing tested HfO₂, ZrO₂, a low-k film or any III–V compound but AlN. For Si–Si and Si–H bonds, ωB97M-V's barriers are 4 kJ/mol (5%) off on average against five etch rates of silicon, in baths with no oxidant. In our own tests, three new searches in place of the one, with an earlier and less thorough way of following them up, moved 102 barriers by 4 kJ/mol (6%) on average, 13 of them by over 10, and by at most 26. Converging and vibrating the structures again in a triple-zeta basis on every atom moved 21 smaller cases' barriers by 1.2 kJ/mol (1.4%) on average, and by at most 4. The forces leave out the grid's response. Adding it, on a finer grid, moved 34 structures' free energies by 0.3 kJ/mol on average (0.4% of a typical barrier), and by at most 3.", "separate_reactants": {"about": "The zero of every level is the cluster alone at 1 mol/L, and the etchant together with its waters at 1 mol/L, each in the continuum.", "cluster": {"centre": "Si2", "centre's_charge": 0.78, "centre's_neighbours": [{"atoms": "Si2–Si3", "group": "Si(O)(O)(O), which leaves", "length_ang": 2.342, "bond_order": 0.88, "charge": 1.54}, {"atoms": "Si2–O1", "group": "OH", "length_ang": 1.668, "bond_order": 0.75, "charge": -0.92, "hydrogen_bonds_accepted": 0, "angle_from_the_leaving_atom": 106}, {"atoms": "Si2–H8", "group": "H", "length_ang": 1.488, "bond_order": 0.9, "charge": -0.17, "angle_from_the_leaving_atom": 111}, {"atoms": "Si2–H9", "group": "H", "length_ang": 1.488, "bond_order": 0.9, "charge": -0.18, "angle_from_the_leaving_atom": 111}], "highest_filled_eV": -10.023, "lowest_empty_eV": 0.666}, "etchant_with_its_waters": {"molecules": "F⁻ + 3 H₂O", "highest_filled_eV": -11.043, "imaginary_modes_counted_as_real_per_cm": ["44i"]}}, "mechanism": "associative: the centre takes a new group, and the bond breaks afterwards", "lowest_path_found": [{"point": "the reactants' complex", "molecules": "Si₂H₆O₄ + F⁻ + 3 H₂O", "free_energy_at_25_C_kJ_per_mol": {"ωB97M-V": 8.4, "PBE0-D3(BJ)": -0.8, "r²SCAN-D4": -6.4, "LC-ωPBE-D3(BJ)": 12.5, "CCSD(T)": 11.8, "ωB97M-V in C-PCM": -1.1}, "energy_without_thermal_terms_by_ωB97M-V_kJ_per_mol": -72.9, "centre": "Si2", "centre's_charge": 0.73, "centre's_neighbours": [{"atoms": "Si2–Si3", "group": "Si(O)(O)(O), which leaves", "length_ang": 2.356, "bond_order": 0.85, "charge": 1.52}, {"atoms": "Si2–O1", "group": "OH", "length_ang": 1.669, "bond_order": 0.73, "charge": -0.93, "hydrogen_bonds_accepted": 1, "angle_from_the_leaving_atom": 111}, {"atoms": "Si2–H12", "group": "H", "length_ang": 1.487, "bond_order": 0.92, "charge": -0.16, "angle_from_the_leaving_atom": 111}, {"atoms": "Si2–H13", "group": "H", "length_ang": 1.491, "bond_order": 0.91, "charge": -0.17, "angle_from_the_leaving_atom": 112}]}, {"point": "saddle 1", "what": "Between the two ends of its descents, Si2–F7 forms.", "unstable_mode_per_cm": "30i", "that_mode_mostly_changes": ["Si2–F7"], "free_energy_at_25_C_kJ_per_mol": {"ωB97M-V": 36.9, "PBE0-D3(BJ)": 31.7, "r²SCAN-D4": 25.3, "LC-ωPBE-D3(BJ)": 41.8, "CCSD(T)": 42.0, "ωB97M-V in C-PCM": 29.8}, "energy_without_thermal_terms_by_ωB97M-V_kJ_per_mol": -43.3, "centre": "Si2", "centre's_charge": 0.74, "centre's_neighbours": [{"atoms": "Si2–Si3", "group": "Si(O)(O)(O), which leaves", "length_ang": 2.365, "bond_order": 0.85, "charge": 1.53}, {"atoms": "Si2–O1", "group": "OH", "length_ang": 1.684, "bond_order": 0.71, "charge": -0.92, "hydrogen_bonds_accepted": 0, "angle_from_the_leaving_atom": 109}, {"atoms": "Si2–F7", "group": "F", "length_ang": 3.21, "bond_order": 0.04, "charge": -0.73, "hydrogen_bonds_accepted": 2, "angle_from_the_leaving_atom": 87}, {"atoms": "Si2–H12", "group": "H", "length_ang": 1.481, "bond_order": 0.93, "charge": -0.16, "angle_from_the_leaving_atom": 114}, {"atoms": "Si2–H13", "group": "H", "length_ang": 1.487, "bond_order": 0.9, "charge": -0.18, "angle_from_the_leaving_atom": 112}]}, {"point": "intermediate 1", "what": "an adduct", "molecules": "Si₂H₆O₄F⁻ + 3 H₂O", "free_energy_at_25_C_kJ_per_mol": {"ωB97M-V": 19.1, "PBE0-D3(BJ)": 20.5, "r²SCAN-D4": 12.9, "LC-ωPBE-D3(BJ)": 28.0, "CCSD(T)": 25.7, "ωB97M-V in C-PCM": 12.3}, "energy_without_thermal_terms_by_ωB97M-V_kJ_per_mol": -62.9, "centre": "Si2", "centre's_charge": 0.75, "centre's_neighbours": [{"atoms": "Si2–Si3", "group": "Si(O)(O)(O), which leaves", "length_ang": 2.356, "bond_order": 0.86, "charge": 1.49}, {"atoms": "Si2–O1", "group": "OH", "length_ang": 1.764, "bond_order": 0.56, "charge": -0.91, "hydrogen_bonds_accepted": 1, "angle_from_the_leaving_atom": 101}, {"atoms": "Si2–F7", "group": "F", "length_ang": 2.113, "bond_order": 0.23, "charge": -0.65, "hydrogen_bonds_accepted": 2, "angle_from_the_leaving_atom": 83}, {"atoms": "Si2–H12", "group": "H", "length_ang": 1.481, "bond_order": 0.91, "charge": -0.18, "angle_from_the_leaving_atom": 118}, {"atoms": "Si2–H13", "group": "H", "length_ang": 1.485, "bond_order": 0.91, "charge": -0.18, "angle_from_the_leaving_atom": 118}]}, {"point": "saddle 2", "what": "Between the two ends of its descents, Si2–Si3 breaks.", "unstable_mode_per_cm": "45i", "that_mode_mostly_changes": ["Si2–Si3"], "free_energy_at_25_C_kJ_per_mol": {"ωB97M-V": 67.2, "PBE0-D3(BJ)": 78.5, "r²SCAN-D4": 75.3, "LC-ωPBE-D3(BJ)": 99.5, "CCSD(T)": 78.0, "ωB97M-V in C-PCM": 53.8}, "energy_without_thermal_terms_by_ωB97M-V_kJ_per_mol": -9.7, "centre": "Si2", "centre's_charge": 1.36, "centre's_neighbours": [{"atoms": "Si2–Si3", "group": "Si(O)(O)(O), which leaves", "length_ang": 3.278, "bond_order": 0.24, "charge": 0.91}, {"atoms": "Si2–O1", "group": "OH", "length_ang": 1.642, "bond_order": 0.77, "charge": -0.94, "hydrogen_bonds_accepted": 0, "angle_from_the_leaving_atom": 75}, {"atoms": "Si2–F7", "group": "F", "length_ang": 1.653, "bond_order": 0.55, "charge": -0.63, "hydrogen_bonds_accepted": 0, "angle_from_the_leaving_atom": 175}, {"atoms": "Si2–H12", "group": "H", "length_ang": 1.473, "bond_order": 0.86, "charge": -0.21, "angle_from_the_leaving_atom": 80}, {"atoms": "Si2–H13", "group": "H", "length_ang": 1.473, "bond_order": 0.86, "charge": -0.21, "angle_from_the_leaving_atom": 81}]}, {"point": "intermediate 2", "what": "an intermediate with the bond broken and a new group on the centre", "molecules": "SiH₃O₃⁻ + SiH₃OF + 3 H₂O", "free_energy_at_25_C_kJ_per_mol": {"ωB97M-V": 58.1, "PBE0-D3(BJ)": 72.8, "r²SCAN-D4": 66.5, "LC-ωPBE-D3(BJ)": 94.2, "CCSD(T)": 69.7, "ωB97M-V in C-PCM": 47.8}, "energy_without_thermal_terms_by_ωB97M-V_kJ_per_mol": -19.8, "centre": "Si2", "centre's_charge": 1.44, "centre's_neighbours": [{"atoms": "Si2–Si3", "group": "Si(O)(O)(O), which leaves", "length_ang": 4.255, "bond_order": 0, "charge": 0.79}, {"atoms": "Si2–O1", "group": "OH", "length_ang": 1.617, "bond_order": 0.85, "charge": -0.94, "hydrogen_bonds_accepted": 0, "angle_from_the_leaving_atom": 59}, {"atoms": "Si2–F7", "group": "F", "length_ang": 1.638, "bond_order": 0.58, "charge": -0.59, "hydrogen_bonds_accepted": 1, "angle_from_the_leaving_atom": 100}, {"atoms": "Si2–H12", "group": "H", "length_ang": 1.473, "bond_order": 0.89, "charge": -0.19, "angle_from_the_leaving_atom": 154}, {"atoms": "Si2–H13", "group": "H", "length_ang": 1.476, "bond_order": 0.87, "charge": -0.21, "angle_from_the_leaving_atom": 60}]}, {"point": "saddle 3", "what": "Between the two ends of its descents, H11 moves from O1 to O9 and H19 moves from O9 to Si3.", "unstable_mode_per_cm": "1142i", "that_mode_mostly_changes": ["O9–H19", "Si3–H19"], "free_energy_at_25_C_kJ_per_mol": {"ωB97M-V": 62.5, "PBE0-D3(BJ)": 68.3, "r²SCAN-D4": 54.5, "LC-ωPBE-D3(BJ)": 89.3, "CCSD(T)": 73.9, "ωB97M-V in C-PCM": 55.4}, "energy_without_thermal_terms_by_ωB97M-V_kJ_per_mol": 2.3, "centre": "Si2", "centre's_charge": 1.43, "centre's_neighbours": [{"atoms": "Si2–Si3", "group": "Si(O)(O)(O), which leaves", "length_ang": 4.384, "bond_order": 0, "charge": 1.15}, {"atoms": "Si2–O1", "group": "OH", "length_ang": 1.618, "bond_order": 0.84, "charge": -0.93, "hydrogen_bonds_accepted": 1, "angle_from_the_leaving_atom": 66}, {"atoms": "Si2–F7", "group": "F", "length_ang": 1.639, "bond_order": 0.58, "charge": -0.59, "hydrogen_bonds_accepted": 1, "angle_from_the_leaving_atom": 54}, {"atoms": "Si2–H12", "group": "H", "length_ang": 1.473, "bond_order": 0.89, "charge": -0.19, "angle_from_the_leaving_atom": 149}, {"atoms": "Si2–H13", "group": "H", "length_ang": 1.477, "bond_order": 0.88, "charge": -0.2, "angle_from_the_leaving_atom": 95}], "other_changing_bonds": [{"atoms": "O1–H11", "length_ang": 1.04, "bond_order": 0.62}, {"atoms": "Si3–H19", "length_ang": 1.872, "bond_order": 0.5}, {"atoms": "O9–H11", "length_ang": 1.497, "bond_order": 0.21}, {"atoms": "O9–H19", "length_ang": 1.197, "bond_order": 0.4}], "other_imaginary_modes_counted_as_real_per_cm": ["19i"]}, {"point": "the products' complex", "molecules": "SiH₄O₃ + SiH₂OF⁻ + 3 H₂O", "free_energy_at_25_C_kJ_per_mol": {"ωB97M-V": -109.2, "PBE0-D3(BJ)": -96.2, "r²SCAN-D4": -115.3, "LC-ωPBE-D3(BJ)": -87.2, "CCSD(T)": -107.1, "ωB97M-V in C-PCM": -122.7}, "energy_without_thermal_terms_by_ωB97M-V_kJ_per_mol": -190.0, "centre": "Si2", "centre's_charge": 1.42, "centre's_neighbours": [{"atoms": "Si2–Si3", "group": "SiH(O)(O)(O), which leaves", "length_ang": 5.025, "bond_order": 0, "charge": 1.65}, {"atoms": "Si2–O1", "group": "O", "length_ang": 1.59, "bond_order": 0.96, "charge": -1.04, "hydrogen_bonds_accepted": 3}, {"atoms": "Si2–F7", "group": "F", "length_ang": 1.645, "bond_order": 0.57, "charge": -0.62, "hydrogen_bonds_accepted": 0}, {"atoms": "Si2–H12", "group": "H", "length_ang": 1.486, "bond_order": 0.85, "charge": -0.23}, {"atoms": "Si2–H13", "group": "H", "length_ang": 1.486, "bond_order": 0.85, "charge": -0.23}], "imaginary_modes_counted_as_real_per_cm": ["50i"]}], "barrier": {"at_25_C_kJ_per_mol": {"ωB97M-V": 67.2, "PBE0-D3(BJ)": 79.3, "r²SCAN-D4": 81.7, "LC-ωPBE-D3(BJ)": 99.5, "CCSD(T)": 78.0, "ωB97M-V in C-PCM": 56.4}, "range_over_the_methods_kJ_per_mol": 43.1, "that_range_as_percent_of_ωB97M-V's_barrier": 64, "by_ωB97M-V_it_runs": "from the separate reactants to saddle 2", "its_parts_by_ωB97M-V_kJ_per_mol": {"energy_in_a_vacuum": -119.7, "the_continuum": 110.0, "zero_point_energy": 16.8, "thermal_enthalpy": -5.9, "minus_T_times_entropy": 66.0}, "the_same_rise_by_the_structures'_B3LYP-D4_kJ_per_mol": 81.8}, "rates": [{"celsius": 25, "barrier_by_ωB97M-V_kJ_per_mol": 67.2, "log10_of_the_rate_per_second_with_1_mol_per_L_of_etchant": {"ωB97M-V": 1.0, "PBE0-D3(BJ)": -1.1, "r²SCAN-D4": -1.5, "LC-ωPBE-D3(BJ)": -4.6, "CCSD(T)": -0.9, "ωB97M-V in C-PCM": 2.9}, "log10_of_the_dilute_rate_constant_from_the_separate_reactants_by_ωB97M-V_L_per_mol_s": 1.0}, {"celsius": 80, "barrier_by_ωB97M-V_kJ_per_mol": 79.0, "log10_of_the_rate_per_second_with_1_mol_per_L_of_etchant": {"ωB97M-V": 1.2, "PBE0-D3(BJ)": -0.5, "r²SCAN-D4": 0.0, "LC-ωPBE-D3(BJ)": -3.6, "CCSD(T)": -0.4, "ωB97M-V in C-PCM": 2.9}}], "net_reaction": {"about": "That bond's reaction with the neutral reagent, between separate molecules in the continuum with no explicit water, each at 1 mol/L but for water, which is pure. Against eight measured equilibria, ωB97M-V's net reactions are 28 kJ/mol (109%) too favourable for the four in which HF replaces a borate's OH, and 6 (47%) off on average for the rest. Against the NBS tables (Wagman et al., J. Phys. Chem. Ref. Data 11, Suppl. 2, 1982), ωB97M-V in SMD hydrates a lone HF 14 kJ/mol (43%) too weakly, and a water 4 kJ/mol (16%) too strongly, which by itself makes the side with HF too high.", "smiles": "F + O[SiH2][Si](O)(O)O >> O[SiH2]F + O[SiH](O)O", "free_energy_at_25_C_kJ_per_mol": {"ωB97M-V": -168.5, "PBE0-D3(BJ)": -146.7, "r²SCAN-D4": -163.2, "LC-ωPBE-D3(BJ)": -152.6, "CCSD(T)": -165.5, "ωB97M-V in C-PCM": -169.9}, "energy_without_thermal_terms_by_ωB97M-V_kJ_per_mol": -161.8}, "other_saddles_or_held_points": {"about": "These are the structures' own B3LYP-D4 energies, with no thermal terms, above the reactants' complex. None is on the paths above.", "list": [{"between": ["intermediate 2", "an intermediate with the bond broken and a new group on the centre"], "is_a_saddle": false, "energy_kJ_per_mol": 81.9, "changing_bonds_ang": ["Si–O 3.37"]}, {"between": ["the products' complex", "an intermediate with the bond broken and a new group on the centre"], "is_a_saddle": true, "energy_kJ_per_mol": 105.5, "changing_bonds_ang": ["O–H 1.02", "Si–H 1.87", "O–H 1.56", "O–H 1.20"]}, {"between": ["the products' complex", "intermediate 1"], "is_a_saddle": true, "energy_kJ_per_mol": 116.9, "changing_bonds_ang": ["Si–Si 3.35", "Si–H 2.42"]}]}, "starts_in_the_search": 8532, "doubts": ["Some of these results are doubtful; see the notes after them."], "series": ["SiH₂(OH) bound to a substituted Si, in which what changes is the group that leaves", "SiH₂(OH)–Si(OH)₃ with each etchant"], "structures_ang": {"the separate cluster": ["O -0.403 1.040 -2.103", "Si -0.522 1.294 -0.459", "Si 0.334 -0.631 0.563", "O 1.920 -0.912 0.215", "O 0.405 -0.505 2.205", "O -0.640 -1.862 0.066", "H -0.718 1.735 -2.702", "H -1.938 1.532 -0.065", "H 0.263 2.492 -0.055", "H 2.176 -1.027 -0.712", "H -0.420 -0.385 2.699", "H -0.454 -2.773 0.347"], "the reactants' complex": ["O 1.836 0.815 0.320", "Si 0.720 2.037 0.540", "Si -1.457 1.158 0.738", "O -1.478 0.060 1.964", "O -2.554 2.292 1.239", "O -2.008 0.561 -0.683", "F -0.706 -1.225 -1.906", "O 0.801 -1.410 1.807", "O -0.135 -3.059 -0.165", "O 1.709 -0.364 -2.055", "H 1.833 0.380 -0.583", "H 1.120 2.729 1.795", "H 0.813 3.024 -0.574", "H -0.684 -0.539 2.005", "H -2.882 2.924 0.581", "H -1.482 -0.151 -1.174", "H 1.331 -0.732 1.336", "H 0.535 -2.052 1.102", "H 0.521 -3.644 -0.572", "H -0.363 -2.389 -0.870", "H 1.768 0.275 -2.782", "H 0.761 -0.691 -2.063"], "saddle 1": ["O -2.701 2.394 0.661", "Si -1.438 1.550 -0.064", "Si -0.153 0.513 1.629", "O -0.667 1.070 3.100", "O -0.437 -1.100 1.735", "O 1.451 0.848 1.503", "F 0.709 0.415 -2.164", "O 0.827 -2.561 -0.136", "O -0.654 -1.727 -2.306", "O 2.502 -0.364 -0.630", "H -3.251 1.913 1.298", "H -0.715 2.608 -0.806", "H -2.011 0.567 -1.021", "H -0.744 2.027 3.224", "H 0.005 -1.689 1.061", "H 1.942 0.450 0.731", "H 1.588 -1.958 -0.282", "H 0.250 -2.384 -0.921", "H -0.160 -0.846 -2.279", "H -1.558 -1.514 -2.032", "H 1.828 -0.018 -1.320", "H 3.387 -0.193 -0.982"], "intermediate 1": ["O -2.377 0.949 -0.830", "Si -1.339 0.146 0.349", "Si 0.784 0.419 -0.635", "O 0.759 1.317 -2.022", "O 1.428 -1.046 -1.068", "O 1.836 1.269 0.315", "F -0.236 -0.908 1.811", "O 1.075 -2.953 0.883", "O -1.528 0.585 -3.379", "O 1.670 0.460 2.929", "H -2.367 1.917 -0.771", "H -1.999 -1.173 0.208", "H -1.683 0.976 1.531", "H 0.026 1.104 -2.647", "H 1.377 -1.783 -0.411", "H 1.861 1.040 1.277", "H 1.864 -3.095 1.427", "H 0.555 -2.250 1.356", "H -1.919 1.250 -3.966", "H -1.980 0.710 -2.504", "H 1.309 1.144 3.512", "H 0.887 -0.079 2.638"], "saddle 2": ["O 0.361 2.928 -1.559", "Si 0.298 2.292 -3.071", "Si -0.037 -0.275 -1.059", "O 1.205 -1.404 -0.563", "O -1.375 -1.150 -0.369", "O 0.070 0.936 0.152", "F 0.499 3.669 -3.963", "O 1.867 -1.864 2.016", "O 0.114 0.124 2.825", "O -2.265 -1.165 2.178", "H 0.756 -0.605 2.657", "H 1.456 1.482 -3.488", "H -1.020 1.816 -3.526", "H 2.010 -1.334 -1.099", "H -1.706 -1.874 -0.921", "H 0.271 2.299 -0.793", "H -1.991 -1.165 1.223", "H 1.566 -2.757 2.241", "H -0.766 -0.309 2.736", "H 0.107 0.700 1.112", "H -3.052 -0.601 2.215", "H 1.631 -1.744 1.057"], "intermediate 2": ["O 0.368 2.294 -1.769", "Si -1.037 2.016 -2.519", "Si 1.321 -1.186 -1.007", "O 1.870 -1.994 0.450", "O -0.401 -1.489 -0.790", "O 1.392 0.411 -0.334", "F -2.260 2.005 -1.430", "O 1.054 -1.608 2.984", "O 0.121 0.855 2.120", "O -2.105 -0.019 0.713", "H 0.431 0.028 2.557", "H -1.325 3.141 -3.426", "H -1.105 0.692 -3.170", "H 2.112 -2.920 0.298", "H -0.835 -1.721 -1.625", "H 0.796 1.554 -1.211", "H -1.505 -0.574 0.145", "H 1.847 -1.577 3.540", "H -0.745 0.607 1.718", "H 0.992 0.558 0.560", "H -2.373 0.712 0.132", "H 1.387 -1.785 2.063"], "saddle 3": ["O 0.021 -2.042 0.533", "Si -0.761 -1.979 1.949", "Si -0.626 1.842 -0.196", "O -1.102 3.369 -0.778", "O 1.069 1.973 0.037", "O -1.268 2.066 1.364", "F -0.569 -0.497 2.621", "O 2.379 -0.467 0.071", "O -0.903 -0.896 -1.527", "O 1.639 -0.921 -2.655", "H -0.408 -1.630 -0.320", "H -0.142 -2.920 2.898", "H -2.222 -2.142 1.804", "H -0.976 3.492 -1.731", "H 1.383 2.695 0.608", "H -1.146 1.296 1.941", "H 1.653 -1.069 0.332", "H 1.967 0.428 0.110", "H -0.901 0.214 -1.079", "H -1.821 -1.095 -1.773", "H 0.682 -0.956 -2.430", "H 2.052 -0.764 -1.779"], "the products' complex": ["O -0.461 1.008 -0.950", "Si -0.714 1.959 -2.198", "Si -1.101 -0.217 2.314", "O 0.412 0.279 2.728", "O -1.807 0.838 1.279", "O -1.081 -1.737 1.675", "F -1.669 1.219 -3.316", "O 2.469 -1.731 -0.309", "O -0.207 -1.610 -0.911", "O 1.823 0.888 0.504", "H 1.033 1.004 -0.089", "H 0.518 2.290 -2.959", "H -1.465 3.197 -1.864", "H 1.009 0.529 1.968", "H -1.344 0.963 0.388", "H -0.802 -1.812 0.727", "H -1.890 -0.281 3.554", "H 2.572 -2.308 0.463", "H -0.669 -2.047 -1.641", "H 1.520 -1.819 -0.568", "H 2.181 0.010 0.246", "H -0.328 -0.620 -1.045"]}, "notes_on_the_results": {"doubts": ["For saddle 1: the surface is so flat that the vibrations don't confirm it as a saddle."]}, "run_times": ["search by a learned potential (OrbMol-v2) plus a model of solvation, 3 runs (10 to 22 atoms): 32 to 1,254 s each on 16 vCPUs (AMD EPYC, Intel Xeon).", "convergence of saddles, with the descents to their ends, by B3LYP-D4 in C-PCM water, in PySCF, 6 runs (22 atoms): 359 to 635 s each on 8 vCPUs (Intel Xeon).", "relaxation of the lowest candidates by B3LYP-D4 in C-PCM water, in PySCF, 4 runs (22 atoms): 266 to 542 s each on 8 vCPUs (AMD EPYC).", "vibrations by B3LYP-D4 in C-PCM water, in PySCF, 7 runs (22 atoms): 444 to 584 s each on 16 vCPUs (AMD EPYC, Intel Xeon).", "def2-TZVPD single points in PySCF, in four functionals in SMD water, and in ωB97M-V also in C-PCM and a vacuum, 13 runs (2 to 22 atoms): 11 to 691 s each on 4 vCPUs (AMD EPYC, Intel Xeon).", "relaxation of the lowest candidates by B3LYP-D4 in C-PCM water, in PySCF, 5 runs (2 to 12 atoms): 12 to 149 s each on 4 vCPUs (AMD EPYC, Intel Xeon).", "vibrations by B3LYP-D4 in C-PCM water, in PySCF, 5 runs (2 to 12 atoms): 7 to 258 s each on 4 vCPUs (AMD EPYC, Intel Xeon).", "search by a learned potential (OrbMol-v2) plus a model of solvation, 3 runs (2 to 8 atoms): 11 to 155 s each on 4 vCPUs (AMD EPYC)."]}